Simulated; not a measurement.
{"series": "Crystals in Im-3 with 1 La, 4 Os and 12 X in the primitive cell: Hall coefficients", "what_changes": "the element X, and at times its site or the structure's type", "about": "These values are gathered from the members' own records, and the series may have further members that aren't given here. A pair of members is compared in the methods that have both. The methods disagree on it if two put it in opposite orders, each by more than any stated margin, and it's otherwise too close to tell if one is within that margin. Signs are counted likewise. A percentage is null where the mean size is within the margin. Agreement between methods doesn't show that they're right.", "quantities": [{"quantity": "the mean weak-field Hall coefficient at 295 K, for equal mean free paths, in 1e-10 m³/C", "methods_and_checks": ["Plane-wave PAW DFT, on perfect crystals at zero pressure, some of which may really be disordered, or stable only at another pressure or temperature. The main method is r²SCAN. Every method takes the main one's 0 K lattice. The transport is semiclassical, and the scattering isn't calculated: all states are assumed to have equal paths. The mean is a third of the Hall tensor's trace, and is negative for electrons. Our Hall coefficients missed their lab check, which was fixed beforehand for equal paths. In 15 nonmagnetic compounds at room temperature, two of them silicides and none an aluminide, the main method's differed from the measured ones by a median 59%, with one sign wrong, and 5 of 14 elements' signs were wrong too. For equal times the compounds' differed by 57%, with no sign wrong. With the phonons' own scattering they differed by 39%, with no sign wrong, in the 14 that gave a value. Most of the measurements are of films or were read off figures, and three doubtful ones were left out. Other studies of three of our worst misses, which we looked for only afterwards, differ from those used by up to tenfold and lie nearer to ours, so these figures may overstate our errors up to twofold."], "members": [{"member": "LaOs4P12 (Im-3)", "r²SCAN": 8.98, "PBEsol": 9.08, "LAK": 9.46, "HSE06": 8.67, "r²SCAN with spin–orbit coupling": 9.79}, {"member": "LaOs4As12 (Im-3)", "note": "In HSE06 the program warned of a possible lower state, with a gap or unpaired spins, though true metals can get that warning too. None was searched for.", "r²SCAN": 17.2, "PBEsol": 16.1, "LAK": 18.8, "HSE06": 18.4, "r²SCAN with spin–orbit coupling": 15.0}, {"member": "LaOs4Sb12 (Im-3)", "note": "In HSE06 the program warned of a possible lower state, with a gap or unpaired spins, though true metals can get that warning too. None was searched for.", "r²SCAN": 20.7, "PBEsol": 18.6, "LAK": 23.2, "HSE06": 20.8, "r²SCAN with spin–orbit coupling": 21.5}], "agreement": {"margin": 0.05, "all methods": {"on_each_member's_sign": {"agree": 3, "disagree": 0}, "on_each_pair's_order": {"agree": 3, "disagree": 0}}, "PBEsol against r²SCAN": {"on_each_member's_sign": {"agree": 3, "disagree": 0}, "on_each_pair's_order": {"agree": 3, "disagree": 0}, "mean_difference": -1.03, "mean_absolute_difference_as_percent_of_the_mean_size": 7.0, "mean_absolute_difference_in_changes_between_members_as_percent_of_their_mean_size": 18.8}, "LAK against r²SCAN": {"on_each_member's_sign": {"agree": 3, "disagree": 0}, "on_each_pair's_order": {"agree": 3, "disagree": 0}, "mean_difference": 1.53, "mean_absolute_difference_as_percent_of_the_mean_size": 9.8, "mean_absolute_difference_in_changes_between_members_as_percent_of_their_mean_size": 17.2}, "HSE06 against r²SCAN": {"on_each_member's_sign": {"agree": 3, "disagree": 0}, "on_each_pair's_order": {"agree": 3, "disagree": 0}, "mean_difference": 0.33, "mean_absolute_difference_as_percent_of_the_mean_size": 3.4, "mean_absolute_difference_in_changes_between_members_as_percent_of_their_mean_size": 12.9}, "r²SCAN with spin–orbit coupling against r²SCAN": {"on_each_member's_sign": {"agree": 3, "disagree": 0}, "on_each_pair's_order": {"agree": 3, "disagree": 0}, "mean_difference": -0.197, "mean_absolute_difference_as_percent_of_the_mean_size": 8.1, "mean_absolute_difference_in_changes_between_members_as_percent_of_their_mean_size": 25.7}}}, {"quantity": "the mean weak-field Hall coefficient at 295 K, for equal relaxation times, in 1e-10 m³/C", "methods_and_checks": ["Plane-wave PAW DFT, on perfect crystals at zero pressure, some of which may really be disordered, or stable only at another pressure or temperature. The main method is r²SCAN. Every method takes the main one's 0 K lattice. The transport is semiclassical, and the scattering isn't calculated: all states are assumed to have equal times. The mean is a third of the Hall tensor's trace, and is negative for electrons. Our Hall coefficients missed their lab check, which was fixed beforehand for equal paths. In 15 nonmagnetic compounds at room temperature, two of them silicides and none an aluminide, the main method's differed from the measured ones by a median 59%, with one sign wrong, and 5 of 14 elements' signs were wrong too. For equal times the compounds' differed by 57%, with no sign wrong. With the phonons' own scattering they differed by 39%, with no sign wrong, in the 14 that gave a value. Most of the measurements are of films or were read off figures, and three doubtful ones were left out. Other studies of three of our worst misses, which we looked for only afterwards, differ from those used by up to tenfold and lie nearer to ours, so these figures may overstate our errors up to twofold."], "members": [{"member": "LaOs4P12 (Im-3)", "r²SCAN": 14.9, "PBEsol": 15.1, "LAK": 15.6, "HSE06": 13.8, "r²SCAN with spin–orbit coupling": 16.9}, {"member": "LaOs4As12 (Im-3)", "note": "In HSE06 the program warned of a possible lower state, with a gap or unpaired spins, though true metals can get that warning too. None was searched for.", "r²SCAN": 15.4, "PBEsol": 15.1, "LAK": 16.1, "HSE06": 15.7, "r²SCAN with spin–orbit coupling": 23.9}, {"member": "LaOs4Sb12 (Im-3)", "note": "In HSE06 the program warned of a possible lower state, with a gap or unpaired spins, though true metals can get that warning too. None was searched for.", "r²SCAN": 25.2, "PBEsol": 22.4, "LAK": 27.2, "HSE06": 24.4, "r²SCAN with spin–orbit coupling": 41.8}], "agreement": {"margin": 0.05, "all methods": {"on_each_member's_sign": {"agree": 3, "disagree": 0}, "on_each_pair's_order": {"agree": 2, "disagree": 0, "too_close_to_tell": 1}}, "PBEsol against r²SCAN": {"on_each_member's_sign": {"agree": 3, "disagree": 0}, "on_each_pair's_order": {"agree": 2, "disagree": 0, "too_close_to_tell": 1}, "mean_difference": -0.967, "mean_absolute_difference_as_percent_of_the_mean_size": 5.9, "mean_absolute_difference_in_changes_between_members_as_percent_of_their_mean_size": 29.1}, "LAK against r²SCAN": {"on_each_member's_sign": {"agree": 3, "disagree": 0}, "on_each_pair's_order": {"agree": 3, "disagree": 0}, "mean_difference": 1.13, "mean_absolute_difference_as_percent_of_the_mean_size": 6.1, "mean_absolute_difference_in_changes_between_members_as_percent_of_their_mean_size": 12.6}, "HSE06 against r²SCAN": {"on_each_member's_sign": {"agree": 3, "disagree": 0}, "on_each_pair's_order": {"agree": 3, "disagree": 0}, "mean_difference": -0.533, "mean_absolute_difference_as_percent_of_the_mean_size": 4.0, "mean_absolute_difference_in_changes_between_members_as_percent_of_their_mean_size": 13.6}, "r²SCAN with spin–orbit coupling against r²SCAN": {"on_each_member's_sign": {"agree": 3, "disagree": 0}, "on_each_pair's_order": {"agree": 3, "disagree": 0}, "mean_difference": 9.03, "mean_absolute_difference_as_percent_of_the_mean_size": 48.8, "mean_absolute_difference_in_changes_between_members_as_percent_of_their_mean_size": 141.7}}}, {"quantity": "the transverse magnetoresistance at 295 K, in 10 T and for a path of 10 nm, in %", "methods_and_checks": ["Plane-wave PAW DFT, on perfect crystals at zero pressure, some of which may really be disordered, or stable only at another pressure or temperature. The main method is r²SCAN. Every method takes the main one's 0 K lattice. The transport is semiclassical, and the scattering isn't calculated: all states are assumed to have equal paths. It's a mean over three axes at right angles, and has no lab check."], "members": [{"member": "LaOs4P12 (Im-3)", "r²SCAN": 0.78, "PBEsol": 0.9, "LAK": 0.73, "HSE06": 0.73, "r²SCAN with spin–orbit coupling": 0.81}, {"member": "LaOs4As12 (Im-3)", "note": "In HSE06 the program warned of a possible lower state, with a gap or unpaired spins, though true metals can get that warning too. None was searched for.", "r²SCAN": 1.8, "PBEsol": 1.9, "LAK": 1.9, "HSE06": 1.6, "r²SCAN with spin–orbit coupling": 1.1}, {"member": "LaOs4Sb12 (Im-3)", "note": "In HSE06 the program warned of a possible lower state, with a gap or unpaired spins, though true metals can get that warning too. None was searched for.", "r²SCAN": 2.6, "PBEsol": 2.6, "LAK": 3.0, "HSE06": 2.5, "r²SCAN with spin–orbit coupling": 1.7}], "agreement": {"margin": 0.01, "all methods": {"on_each_member's_sign": {"agree": 3, "disagree": 0}, "on_each_pair's_order": {"agree": 3, "disagree": 0}}, "PBEsol against r²SCAN": {"on_each_member's_sign": {"agree": 3, "disagree": 0}, "on_each_pair's_order": {"agree": 3, "disagree": 0}, "mean_difference": 0.0733, "mean_absolute_difference_as_percent_of_the_mean_size": 4.2, "mean_absolute_difference_in_changes_between_members_as_percent_of_their_mean_size": 6.6}, "LAK against r²SCAN": {"on_each_member's_sign": {"agree": 3, "disagree": 0}, "on_each_pair's_order": {"agree": 3, "disagree": 0}, "mean_difference": 0.15, "mean_absolute_difference_as_percent_of_the_mean_size": 10.6, "mean_absolute_difference_in_changes_between_members_as_percent_of_their_mean_size": 24.7}, "HSE06 against r²SCAN": {"on_each_member's_sign": {"agree": 3, "disagree": 0}, "on_each_pair's_order": {"agree": 3, "disagree": 0}, "mean_difference": -0.117, "mean_absolute_difference_as_percent_of_the_mean_size": 6.8, "mean_absolute_difference_in_changes_between_members_as_percent_of_their_mean_size": 8.2}, "r²SCAN with spin–orbit coupling against r²SCAN": {"on_each_member's_sign": {"agree": 3, "disagree": 0}, "on_each_pair's_order": {"agree": 3, "disagree": 0}, "mean_difference": -0.523, "mean_absolute_difference_as_percent_of_the_mean_size": 31.5, "mean_absolute_difference_in_changes_between_members_as_percent_of_their_mean_size": 51.1}}}]}